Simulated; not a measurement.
{"formula": "AcHgH2F8", "space_group": "P-1", "property": "electric field gradients and quadrupole couplings", "method": {"name": "r²SCAN", "program": "dft", "known_error": "These runs use the DFT code's usual PAW data, as the ground state did."}, "notes": ["The gradients are for atoms at rest. Vzz is the tensor's principal value of largest size. A coupling is the size of eQVzz/h, for the isotope's tabulated quadrupole moment Q (Stone, IAEA, INDC(NDS)-0833, 2021). A site's number counts its element's sites in the structure's order.", "Spin–orbit coupling is left out, which can move the gradients at and beside Hg. In our tests it moved some heavy elements' by next to nothing, and Bi's in Bi₂Se₃ by over half.", "We haven't compared a gradient at Hg and Ac with measurement, so the known error doesn't cover it.", "The gradients are those of the magnetic state, whose order, uneven filling of the orbitals or slight distortion can give a site a gradient or an asymmetry that the structure's symmetry forbids. Where it makes a site's atoms differ, the largest is given. An NQR line leaves out the hyperfine field of that order, which would split it.", "Our tests had no ²H.", "The remaining notes are on the crystal's structure and ground state.", "r²SCAN can choose the wrong magnetic order, or give one to a crystal that really has none."], "caution": "Some of these results are doubtful; see the notes after them.", "values": {"sites": {"Hg": {"Vzz_1e21_V_per_m2": -22.9, "asymmetry": 0.83, "Vzz_axis": "towards a neighbouring F", "isotope": "201Hg", "quadrupole_coupling_size_MHz": 214, "highest_NQR_line_MHz": 119}, "Ac": {"Vzz_1e21_V_per_m2": 35.2, "asymmetry": 0.92}, "H": {"Vzz_1e21_V_per_m2": 2.31, "asymmetry": 0.06, "isotope": "2H", "quadrupole_coupling_size_MHz": 0.16, "highest_NQR_line_MHz": 0.122}, "F1": {"Vzz_1e21_V_per_m2": 13.2, "asymmetry": 0.68}, "F2": {"Vzz_1e21_V_per_m2": 17.4, "asymmetry": 0.18}, "F3": {"Vzz_1e21_V_per_m2": 23.9, "asymmetry": 0.01}, "F4": {"Vzz_1e21_V_per_m2": 1.76, "asymmetry": 0.23}}}, "structure": {"cell": {"a": 4.28, "b": 4.429, "c": 8.828, "alpha": 91.41, "beta": 85.07, "gamma": 66.65}, "sites": [["Hg", "1a", 0, 0, 0], ["Ac", "1b", 0, 0, 0.5], ["H", "2i", 0.499, 0.5315, 0.7646], ["F", "2i", 0.1752, 0.7853, 0.7707], ["F", "2i", 0.2605, 0.6283, 0.2449], ["F", "2i", 0.2877, 0.2583, -0.049], ["F", "2i", 0.3352, 0.3248, 0.5267]], "relaxed_in": "r²SCAN", "starting_structure": "a calculated one from the Alexandria database"}, "ground_state": {"method": "r²SCAN", "program": "dft", "energy_above_hull_meV_per_atom": 89, "magnetic_order": "antiferromagnetic"}, "notes_on_the_results": {"notes": ["Where the asymmetry is near 1, Vzz's sign and axis say little.", "The remaining notes are on the crystal's structure and ground state.", "The crystal's relaxation moved far from the starting structure.", "At its size, the gap in r²SCAN is typically 20 to 40% too narrow, by our tests, and can be under half the real one."]}, "run_times": {"this_property": ["r²SCAN single point with electric field gradients (24 atoms, 160 k-points, spin-polarised): 74 s on 16 vCPUs (Intel Xeon)."]}}